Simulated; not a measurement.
{"formula": "V3MoO6", "space_group": "R3", "property": "surface energy and band edges", "of": {"face": "(0 0 0 1)", "terminations": ["V, with 3 O at 0.93 Å and Mo at 1.93 Å beneath it as cut", "V, with 3 O at 0.92 Å and V at 1.89 Å beneath it as cut"]}, "method": {"name": "r²SCAN+U (U = 1 eV on V and 2.7 eV on Mo) on a slab, with HSE06 for the band edges that are marked so", "program": "our DFT code", "known_error": "We haven't tested such a face's values against measurement."}, "notes": ["Those differ slightly, which adds to the error of any difference between the runs, and can by itself fail a check.", "The slab was started in the crystal's magnetic order, and no other was tried at the face.", "The moments are sizes, for each element's outermost atoms, however deep those lie. Each is within a sphere whose radius is about 0.4 of its atom's shortest bond, so a change in that bond at the face changes the value by that alone.", "The cut breaks 26.7 V–O (2.06 to 2.11 Å) bonds per nm², for the two new faces together.", "The slab's two sides differ, so its energy and stress are their means, and any pair of numbers is in the order of the terminations.", "The slab is bare and stoichiometric. A learned potential (PET-OMat) chose its cut and starting positions, from which r²SCAN+U relaxed it, with its middle held. A reconstruction may have been missed.", "The remaining notes are on the crystal's structure and ground state.", "In r²SCAN+U, our DFT code puts Mo₂O₃, of which our lists have no measured sample, 0.2 eV per Mo below a mixture of Mo and MoO₂, with the metal at its fitted energy. VASP, whose U acts on other orbitals, puts it 0.1 eV above. So the energy of a reaction in which trivalent Mo changes its valence is unsure by a few tenths of an eV per Mo, which can bear on the energy above the hull.", "The gap in r²SCAN+U may be too narrow, but a U on Mo or W can also open a gap in a crystal that is really a metal.", "r²SCAN+U can choose the wrong magnetic order, or give one to a crystal that really has none."], "caution": "Some of these results are doubtful; see the notes after them.", "structure": {"cell": {"a": 5.098, "c": 14.124}, "sites": [["V", "3a", 0, 0, 0], ["V", "3a", 0, 0, 0.1992], ["V", "3a", 0, 0, 0.5005], ["Mo", "3a", 0, 0, 0.6973], ["O", "9b", 0.0048, 0.687, 0.5975], ["O", "9b", 0.0143, 0.3066, 0.1011]], "relaxed_in": "r²SCAN+U (U = 1 eV on V and 2.7 eV on Mo)", "starting_structure": "a calculated one from the Materials Project", "slab": {"atoms": 60, "thickness_A": 28.2, "surface_cell": {"a": 5.1, "b": 5.1, "gamma": 120.0}}}, "values": {"mean_surface_energy_J_per_m2": 1.51, "ionisation_energy_eV": null, "electron_affinity_eV": null, "mean_tensile_surface_stress_averaged_over_directions_N_per_m": -1.6, "outer_atoms_move_out_from_slab_middle_A": [{"V": -0.51}, {"V": -0.52}], "moment_within_spheres_of_topmost_atoms_μB": [{"V": 1.2, "Mo": 1.51}, {"V": 1.25, "Mo": 1.67}], "their_moment_within_spheres_in_the_crystal_μB": [{"V": 1.46, "Mo": 1.61}, {"V": 1.51, "Mo": 1.61}]}, "ground_state": {"method": "r²SCAN+U", "program": "our DFT code", "energy_above_hull_meV_per_atom": 14, "magnetic_order": "antiferromagnetic"}, "notes_on_the_results": {"notes": ["Once relaxed, the slab seems to have an electric field inside, which tilts its levels from one face to the other. So its levels are unreliable, and aren't given as values.", "In the slab's middle, the orbitals that have a U started from the crystal's own filling. Near its faces they went on from a thinner slab's, which had started from that too. The free atoms were slightly shaken. Some or all of the outer V ions ended in another filling than the crystal's. The outer ions' other fillings weren't searched, and one may lie lower.", "Another cut of this face, which the learned potential puts about as low or lower, wasn't calculated to the end or failed a check."]}, "run_times": {"this_property": ["The learned potential PET-OMat, first guess at the structure, which DFT may not use (20 atoms): 8 s on 4 vCPUs (Intel Xeon).", "The learned potential PET-OMat, screening and relaxations of candidate slabs, 4 runs: from 49 s (at most 96 atoms, 1 face) to 5.1 min (at most 200 atoms, 8 faces) on 16 vCPUs (AMD EPYC), summing to 9.4 min.", "Our DFT code, r²SCAN+U single point, 21 runs (spin-polarised): from 20 s (20 atoms, 144 k-points) to 13 min (100 atoms, 18 k-points, cell with vacuum) on 16 vCPUs (AMD EPYC), summing to 63 min.", "Our DFT code, r²SCAN+U single point, 2 runs (60 atoms, 121 k-points, spin-polarised, cell with vacuum): 11 to 12 min each on 32 vCPUs (AMD EPYC).", "Our DFT code, r²SCAN+U relaxation in a fixed cell, 13 runs (spin-polarised): from 69 s (20 atoms, 144 k-points, 5 steps) to 13 min (100 atoms, 15 k-points, cell with vacuum, 8 steps) on 16 vCPUs (AMD EPYC), summing to 77 min.", "Our DFT code, r²SCAN+U single point with band energies, 6 runs (spin-polarised): from 10 s (20 atoms, 100 k-points, bands at 1 k-point) to 10 min (100 atoms, 18 k-points, bands at 22 k-points, cell with vacuum) on 16 vCPUs (AMD EPYC), summing to 40 min.", "Our DFT code, r²SCAN+U single point with band energies (20 atoms, 32 k-points, bands at 1 k-point, spin-polarised): 15 s on 4 vCPUs (AMD EPYC).", "Our DFT code, HSE06 single point with band energies (20 atoms, 32 k-points, bands at 3 k-points, spin-polarised): 68 s on 16 vCPUs (Intel Xeon).", "Our DFT code, HSE06 single point, with its SCF unconverged, 4 runs (spin-polarised, cell with vacuum): from 6.1 min (40 atoms, 16 k-points) to 21 min (60 atoms, 8 k-points) on 16 vCPUs (AMD EPYC), summing to 52 min.", "Our DFT code, HSE06 single point, unfinished, 2 runs (60 atoms, 8 k-points, spin-polarised, cell with vacuum): 10 h each on 16 vCPUs (AMD EPYC).", "Our DFT code, r²SCAN+U single point, with its SCF unconverged, 2 runs (60 atoms, 36 k-points, spin-polarised, cell with vacuum): 73 to 76 min each on 16 vCPUs (AMD EPYC).", "Our DFT code, r²SCAN+U single point, out of memory, 2 runs (60 atoms, 36 k-points, spin-polarised, cell with vacuum): 6 to 7 s each on 16 vCPUs (AMD EPYC).", "Our DFT code, r²SCAN+U single point (60 atoms, 36 k-points, spin-polarised, cell with vacuum): 79 min on 32 vCPUs (Intel Xeon).", "Our DFT code, r²SCAN+U single point (60 atoms, 36 k-points, spin-polarised, cell with vacuum): 49 min on 16 vCPUs (AMD EPYC).", "Our DFT code, HSE06 single point, 2 runs (40 atoms, 16 k-points, spin-polarised, cell with vacuum): 67 min to 1.9 h each on 16 vCPUs (AMD EPYC).", "Together these used 540 vCPU-hours.", "These runs were for 5 cuts of its faces together."]}}